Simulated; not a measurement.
{"formula": "PuS", "space_group": "R-3m", "property": "surface energy and work function", "of": {"face": "(0 0 0 1)", "termination": "half a plane of Pu, with S at 1.70 Å beneath it as cut"}, "method": {"name": "r²SCAN on a slab", "program": "dft", "known_error": "In our r²SCAN tests on four faces of Fe and Ni, work functions were 0.25 to 1.0 eV too low, and Fe's mean surface energy matched measurement; other magnets' are untested."}, "notes": ["The slab was started in the crystal's magnetic order, and no other was tried at the face.", "Its f electrons can settle in other orbitals than the crystal's, which isn't checked directly. In our tests that moved a metal's surface energy by about 0.1 J/m², and made an oxide's far too high.", "The surface stress is rough: in our test on one face of a metal, it went from 0.8 to 1.9 N/m with the mesh and the thickness.", "The moments are sizes, for each element's outermost atoms, however deep those lie. Each is within a sphere whose radius is about 0.4 of its atom's shortest bond, so a change in that bond at the face changes the value by that alone.", "The cut leaves half of one plane on each side, and a face that ends in a whole plane can have very different values.", "The cut breaks 23.0 Pu–S (2.81 Å) bonds per nm², for the two new faces together.", "The slab is bare and stoichiometric. A learned potential (PET-OMat) chose its cut and starting positions, from which r²SCAN relaxed it. A reconstruction may have been missed, and no other thickness was tried.", "The values leave out spin–orbit coupling.", "The remaining notes are on the crystal's structure and ground state.", "A partly filled 5f shell has several states in r²SCAN, and a calculation can end in one that is up to 0.1 eV per atom above the lowest, with another gap and another ranking of the magnetic orders. In our tests, r²SCAN's volumes for metals with moments on plutonium ran from 6% too small to 10% too large. An order of the 5f electrons can distort a crystal far more here than it really does: in our tests it strained a cubic one by 3.5%.", "The ground state's moments on plutonium are the spins alone, without the orbital moments that spin–orbit coupling brings. The real moments on plutonium, and their order, may be quite different, and in many such metals they vanish.", "DFT can miss strong correlation in the 5f bands of plutonium, so the real states at the Fermi level may be quite different.", "r²SCAN can give a metal moments that are too large, or that the real one lacks, and can choose the wrong order."], "values": {"surface_energy_J_per_m2": 1.6, "work_function_eV": 2.44, "tensile_surface_stress_averaged_over_directions_N_per_m": -0.3, "outer_atoms_move_out_from_slab_middle_A": {"Pu": -0.16}, "moment_within_spheres_of_topmost_atoms_μB": {"Pu": 5.01}, "their_moment_within_spheres_in_the_crystal_μB": {"Pu": 4.88}}, "structure": {"cell": {"a": 3.88, "c": 10.205}, "sites": [["Pu", "3a", 0, 0, 0], ["S", "3b", 0, 0, 0.5]], "relaxed_in": "r²SCAN", "starting_structure": "a measured one from the Crystallography Open Database", "slab": {"atoms": 16, "thickness_A": 13.6, "surface_cell": {"a": 3.88, "b": 6.72, "gamma": 90.0}}}, "ground_state": {"method": "r²SCAN", "program": "dft", "energy_above_hull_meV_per_atom": 0, "magnetic_order": "antiferromagnetic"}, "notes_on_the_results": {"notes": ["Another cut of this face gives 1.63 J/m², as the mean of its two sides.", "Another cut of this face gives 1.55 J/m².", "The remaining notes are on the crystal's structure and ground state.", "The crystal's relaxation began in space group Fm-3m with 2 atoms in the primitive cell, and didn't keep that symmetry.", "Spin–orbit coupling takes the ground state's density of states at the Fermi level from 0.45 to 0.00 per eV per atom."]}, "run_times": {"this_property": ["The learned potential PET-OMat, first guess at the structure, which DFT may not use (4 atoms): 8 s on 4 vCPUs (AMD EPYC).", "The learned potential PET-OMat, screening and relaxations of candidate slabs, 3 runs (at most 96 atoms): from 17 s (1 face) to 72 s (12 faces) on 16 vCPUs, summing to 2.0 min.", "r²SCAN relaxation in a fixed cell, 6 runs (spin-polarised, cell with vacuum): from 69 s (8 atoms, 100 k-points, 4 steps) to 27 min (32 atoms, 30 k-points, 5 steps) on 16 vCPUs (AMD EPYC), summing to 72 min.", "r²SCAN relaxation in a fixed cell (16 atoms, 60 k-points, spin-polarised, cell with vacuum, 5 steps): 19 min on 32 vCPUs (AMD EPYC).", "r²SCAN single point, 10 runs (spin-polarised): from 80 s (4 atoms, 2,352 k-points) to 32 min (16 atoms, 126 k-points, cell with vacuum) on 16 vCPUs (AMD EPYC), summing to 90 min.", "r²SCAN single point, 2 runs (spin-polarised): 2.0 min (4 atoms, 1,960 k-points) and 4.1 min (8 atoms, 196 k-points, cell with vacuum) on 4 vCPUs (AMD EPYC).", "r²SCAN relaxation in a fixed cell, with its SCF unconverged (16 atoms, 60 k-points, spin-polarised, cell with vacuum, 1 step): 13 min on 16 vCPUs (AMD EPYC).", "r²SCAN single point with band energies (32 atoms, 56 k-points, bands at 20 k-points, spin-polarised, cell with vacuum): 18 min on 16 vCPUs (AMD EPYC).", "Together these used 63 vCPU-hours.", "These runs were for 7 cuts of its faces together."]}}